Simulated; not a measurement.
{"formula": "Li2ZrF6", "space_group": "P-31m", "property": "lattice thermal conductivity", "of": {"temperature_K": 600}, "method": {"name": "the phonons' Boltzmann equation with three-phonon, four-phonon and isotope scattering, and wave-like tunnelling between branches, on forces from r²SCAN", "program": "The DFT code, phono3py 4.13 and FourPhonon 1.3, with our own scripts for the force constants", "known_error": "In our tests near 300 K, some in PBEsol, crystals that were too anharmonic for this method or had imaginary modes came out at 0.3 to 4 times the measured value."}, "notes": ["Wavevectors q are in the reciprocal axes of the conventional cell.", "The remaining notes are on the crystal's structure and ground state.", "The gap of a halide in r²SCAN is typically 25 to 35% too narrow, by our tests."], "caution": "Some of these results are doubtful; see the notes after them.", "structure": {"cell": {"a": 4.951, "c": 4.642}, "sites": [["Li", "2c", "1/3", "2/3", 0], ["Zr", "1b", 0, 0, 0.5], ["F", "6k", 0.3304, 0, 0.2431]], "relaxed_in": "r²SCAN", "starting_structure": "a measured one from the Crystallography Open Database"}, "values": {"conductivity_W_per_m_K": null}, "ground_state": {"method": "r²SCAN", "program": "dft", "energy_above_hull_meV_per_atom": 0, "magnetic_order": "none"}, "notes_on_the_results": {"notes": ["The conductivity isn't settled, since at 600 K the calculated widths of its phonons are on average 14.0% of their frequencies, and we trust this perturbation theory only up to 8%. Without four-phonon scattering, whose calculated rates are unsure once they are so high, the mean width would be 7.3%. The fitted force constants give no imaginary phonon.", "The solution itself came to 1.98 W/(m K), as a mean over directions. That and the figures below may be far off, and count as no values. In our tests, crystals that were too anharmonic mostly came out at 0.4 to 0.9 times their measured conductivities, but CuI at 4 times. The force constants were fitted to the forces in 100 randomly displaced supercells, with Born charges found by perturbation theory with r²SCAN.", "By direction, the solution came to 1.87 W/(m K) in the plane of a and b, and 2.19 along c.", "The heat capacity is 3.60 MJ/(m³ K). In displacements as large as classical thermal motion's, the cubic forces are 29% of the harmonic ones. The strongest bonds set that figure, which says little of a loosely held atom. Over all the modes, most of which carry little heat, the phonons' widths are on average 14.0% of their frequencies, and would be 7.3% without four-phonon scattering. Four-phonon collisions make 20% of the scattering of those that carry the heat.", "Half of the heat is carried by phonons below 88 cm⁻¹, and nine tenths below 276, in a spectrum that reaches 633. Half is carried by free paths of over 2.7 nm, in modes that hold 1.9% of the heat capacity. Half is carried by phonons that are faster than 2.8 km/s, and half by those that live longer than 1.1 ps. These medians follow whichever modes still carry the heat, so more scattering can raise them.", "By frequency, in steps of 50 cm⁻¹ from zero, the shares of the heat are 24, 33, 12, 13, 7, 2, 0, 0, 1 and 3%, with 5% above 500. By branch, counted from the lowest at each wavevector, the first 6 carry 20, 23, 23, 1, 2 and 4%, and the other 21 together 27%.", "These are the 8 modes with the largest shares of the heat on this mesh of 1,331 wavevectors, each with its number of equivalent wavevectors, its frequency, speed and lifetime, and their joint share: branch 3 at q = (1/11, 0, 0), ×6, 38 cm⁻¹, 5.2 km/s, 6.8 ps, 4.6%; branch 3 at q = (0, 0, 1/11), ×2, 38 cm⁻¹, 5.7 km/s, 13 ps, 3.6%; branch 3 at q = (1/11, 0, 1/11), ×12, 57 cm⁻¹, 5.6 km/s, 2.0 ps, 2.7%; branch 2 at q = (1/11, 0, 0), ×6, 28 cm⁻¹, 3.9 km/s, 6.6 ps, 2.5%; branch 2 at q = (1/11, 0, 1/11), ×12, 33 cm⁻¹, 3.8 km/s, 4.1 ps, 2.5%; branch 1 at q = (1/11, 0, 1/11), ×12, 28 cm⁻¹, 2.9 km/s, 6.7 ps, 2.5%; branch 1 at q = (2/11, −1/11, 1/11), ×6, 46 cm⁻¹, 3.7 km/s, 6.5 ps, 1.6%; branch 1 at q = (1/11, 0, 0), ×6, 21 cm⁻¹, 3.0 km/s, 6.1 ps, 1.4%. The modes nearest Γ also stand for the longer waves that the mesh misses, so their shares, and those of the lowest frequencies, depend on the mesh. The four-phonon rates are sampled at random, so the lifetime and share of a mode that is scattered mostly that way can be far off.", "It would be 20% higher without four-phonon scattering, the same with one isotope of each element, and the same by relaxation times. Tunnelling between modes gives 32% of it, or 0.63 W/(m K), which is left out of the shares of the heat above. Our own correction for the longest sound waves, which phono3py's mesh samples poorly, gives 6% of the conductivity. In grains of 100 nm, whose walls scatter every phonon, it is 1.86 W/(m K), or 94% as much. Of the heat in those grains, tunnelling aside, half is carried below 95 cm⁻¹ and nine tenths below 358, and the lowest three branches carry 63%. With the bulk crystal's tunnelling, the conductivity within such a grain is 1.77 W/(m K) along a, 1.77 along b and 2.05 along c. Tunnelling isn't calculated again for the mean values without four-phonon scattering, with one isotope of each element and in grains, but is held at 0.63 W/(m K).", "By the fitted force constants, the lowest optical mode at Γ is 164 cm⁻¹, with 69% of its kinetic energy on F and 29% on Zr; and the lowest mode of the waves that double the cell, at L, is 83 cm⁻¹, moving the atoms mostly perpendicular to c, with 66% of its kinetic energy on Zr and 26% on F.", "At 600 K its phonons are strongly damped. Heat then also shifts their frequencies, which is left out, and can change the value by a third or more.", "A separate calculation of its harmonic spectrum, by frozen waves, found no imaginary mode at its own wavevectors."]}, "run_times": {"this_property": ["Drawing of randomly displaced supercells: 2 s on 4 vCPUs (AMD EPYC).", "r²SCAN single point, 104 runs: from 7 s (27 atoms, 12 k-points) to 22 s (45 atoms, 12 k-points) on 4 vCPUs (AMD EPYC), summing to 23 min.", "r²SCAN DFPT permittivity and Born charges with their ground state (9 atoms, 5×5×5 k-mesh, further k-points of its own for the field's response): 6 s on 4 vCPUs (AMD EPYC).", "phono3py and FourPhonon, phonon Boltzmann transport with three-phonon scattering and randomly sampled four-phonon processes, after a fit of force constants to given forces (9 atoms, 1,331 three-phonon q-points): 3.2 min on 16 vCPUs (Intel Xeon).", "Together these used 2.4 vCPU-hours."]}}